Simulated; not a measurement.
{"formula": "Cu3TiTe4", "space_group": "P-43m", "property": "plasma frequency and Fermi velocity", "method": {"name": "r²SCAN+rVV10", "program": "The DFT code and BoltzTraP2 26.3.1", "known_error": "In our tests on 28 metals, its plasma frequencies missed the measured ones by 13% in the median and were mostly too high, most of all in the magnets Fe and FeSn, at 1.7 and 2.6 times the measured."}, "notes": ["BoltzTraP2 interpolated the bands from 56 irreducible k-points. The sums over the Fermi surface are at 300 K, without spin–orbit coupling. The plasma frequency is Drude's, unscreened. All electrons are taken to have one mean free path λ, which isn't calculated. Correlations that make electrons heavier are left out."], "values": {"plasma_frequency_eV": 2.41, "rms_fermi_velocity_1e5_m_per_s": 2.54, "resistivity_times_mean_free_path_1e-16_ohm_m2": 22.6}, "structure": {"cell": {"a": 5.859}, "sites": [["Cu", "3c", 0, 0.5, 0.5], ["Ti", "1b", 0.5, 0.5, 0.5], ["Te", "4e", 0.2394, 0.2394, 0.2394]], "relaxed_in": "r²SCAN+rVV10", "starting_structure": "a calculated one, made by putting other elements into a structure from the Materials Project or the Crystallography Open Database and relaxing it with the learned potential PET-OMat"}, "ground_state": {"method": "r²SCAN+rVV10", "program": "dft", "energy_above_hull_meV_per_atom": 10, "magnetic_order": "none"}, "notes_on_the_results": {"notes": ["On their own k-mesh, these sums have 0.87 states per eV and atom at the Fermi level."]}, "run_times": {"this_property": ["r²SCAN+rVV10 single point with band energies, 2 runs (8 atoms, 256 k-points): 16 s (bands at 28 k-points) and 25 s (bands at 56 k-points) on 4 vCPUs (AMD EPYC).", "r²SCAN+rVV10 single point with band energies (8 atoms, 256 k-points, bands at 320 k-points): 17 s on 16 vCPUs (AMD EPYC).", "BoltzTraP2, band interpolation and Boltzmann transport, 2 runs (8 atoms, 3 bands): 3 s (28 irreducible k-points) and 6 s (56 irreducible k-points) on 4 vCPUs (AMD EPYC).", "Together these used 7.9 vCPU-minutes."]}}